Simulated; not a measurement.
{"formula": "TiCoNi2", "space_group": "I4/mmm", "property": "magnetic ground state among collinear orders", "method": {"name": "r²SCAN", "program": "dft", "known_error": "On metals of V to Ni other than oxides and halides in our tests, it told rightly whether a magnet has a net moment or is an antiferromagnet in 82 of 96, made strong magnets' net moments 14% too large on average, and gave moments to 13 of 22 that have no magnetic order. Its competing phases and elements may have used any of our builds. Put on one zero, their energies agreed within 0.13 meV per atom in nine of ten, but about one magnetic run in fifty ended in another state."}, "notes": ["The moments are spins alone, and a site's is that within a sphere whose radius is about 0.4 of its atom's shortest bond.", "Moments that are too large can reverse the polarisation's sign, as they do in iron.", "r²SCAN puts the magnetic metals Cr, Fe and Co too low in energy beside many of their compounds, so one that has been made can seem unstable, most of all where that element is among its competing phases.", "In our tests r²SCAN made most magnetic metals' net moments too large, a few by over half. A weak moment can be several times too large, and even a large one may not be real."], "caution": "Some of these results are doubtful; see the notes after them.", "structure": {"cell": {"a": 3.543, "c": 7.376}, "sites": [["Ti", "2a", 0, 0, 0], ["Co", "2b", 0, 0, 0.5], ["Ni", "4d", 0, 0.5, 0.25]], "relaxed_in": "r²SCAN", "starting_structure": "a calculated one from the Alexandria database"}, "values": {"magnetic_order": "ferromagnetic", "kind_of_order_is_decided_in_this_method": true, "net_moment_μB_per_formula_unit": 1.57, "magnetisation_T": 0.39, "site_moments_μB": {"Ti": -0.35, "Co": 1.51, "Ni": 0.37}, "spin_polarisation_at_fermi_level_percent": -14, "list_of_orders": [{"order": "parallel spins", "energy_meV_per_magnetic_atom": 0}, {"order": "spins opposed in half of the Co–Co pairs at 3.54 Å, 1/4 at 4.46 Å and none at 7.37 Å", "energy_meV_per_magnetic_atom": 116}, {"order": "spins opposed in none of the Co–Co pairs at 3.54 Å, half at 4.46 Å and all at 7.37 Å", "energy_meV_per_magnetic_atom": 118}, {"order": "spins opposed in all of the Co–Co pairs at 3.54 Å, half at 4.46 Å and none at 7.37 Å", "energy_meV_per_magnetic_atom": 164}]}, "ground_state": {"method": "r²SCAN", "program": "dft", "energy_above_hull_meV_per_atom": 57}, "notes_on_the_results": {"notes": ["By their coarse meshes of k-points, the list's energies can be several meV off.", "The polarisation is averaged over about 0.1 eV, and is negative since it favours the minority spin.", "Another structure of this formula, one from the Materials Project in space group Amm2, lies 25 meV per atom below the crystal.", "The opposed moments on Ti are too small to count in the order's name, and over 0.5 μB they would make it ferrimagnetic.", "This is the lowest state found from ten collinear starts. The list's distances and energies, per Co, are from rougher runs with fewer k-points, on the structure relaxed from parallel spins. With the two compared states relaxed and with the full k-points, the best other state of short period (spins opposed in half of the pairs at 3.54 Å, half at 4.46 Å and all at 7.37 Å) lies 137 meV per Co higher. An order that turns over less often, as with two layers up and two down, or unevenly, as with one spin in four, lies closer to parallel spins, at +116 meV per Co in the rougher runs, but isn't counted as the best other state. At least one more order whose period is longer than the shortest in its direction lies closer too, and isn't counted either. The list leaves out further states, from +177 up.", "The best other state, which lay at +187 meV per Co in the rougher runs, has relaxed into a structure that differs from the ground state's by a strain of up to 4.4% and shifts of up to 0.04 Å. A start with parallel spins that is relaxed from there reaches no clearly lower form."]}}